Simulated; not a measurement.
{"formula": "Rh2S3", "space_group": "Pbcn", "property": "relaxed structure and ground state", "method": {"name": "PBE", "program": "dft", "in_general": "The crystal is relaxed with density functional theory in a plane-wave PAW code, using PBE, a GGA functional, with spin. DFT starts from a learned potential's guess (PET-MAD or PET-OMat) where that lies near the starting structure, and from the starting structure too where the guess goes far. A few collinear magnetic orders are tried wherever a moment survives, and the relaxation keeps the starting symmetry unless such an order lowers it. All this is at 0 K, for perfectly ordered crystals, without zero-point energy, spin–orbit coupling, a Hubbard U or long-range dispersion forces."}, "values": {"volume_Å3_per_atom": 15.92, "density_g_per_cm3": 6.3, "formation_energy_eV_per_atom": -0.493, "band_gap_eV": 0.2, "least_direct_gap_eV": 0.2, "magnetic_order": "none"}, "structure": {"cell": {"a": 8.537, "b": 6.036, "c": 6.181}, "sites": [["Rh", "8d", 0.107, 0.2486, 0.0322], ["S", "4c", 0, 0.5465, 0.25], ["S", "8d", 0.1512, 0.1095, 0.3932]], "relaxed_in": "PBE", "starting_structure": "a measured one from the Crystallography Open Database", "before_relaxation": {"space_group": "Pbcn", "cell": {"a": 8.462, "b": 5.985, "c": 6.138}, "sites": [["Rh", "8d", 0.1065, 0.2483, 0.0338], ["S", "4c", 0, 0.5475, 0.25], ["S", "8d", 0.1518, 0.1094, 0.393]]}}, "measured": ["Measured at an unlisted temperature: a = 8.462 Å, b = 5.985 Å and c = 6.138 Å (Parthé et al., Acta Crystallographica, 1967; COD 9007492). The relaxed volume is 2.5% larger. In the measured cell, the relaxed fractional coordinates put every atom within 0.02 Å of its measured place."], "notes_on_the_results": {"notes": ["Relaxed Rh₂S₃: space group Pbcn, 20 atoms in the primitive cell, 15.92 Å³ per atom, 6.30 g/cm³", "Neighbours: Rh has 6 S at 2.32 to 2.42 Å [RhS₆ octahedron, angles 79 to 109°]. S1 has 4 Rh (2 at 2.32 and 2 at 2.42 Å). S2 has 4 Rh at 2.36 to 2.41 Å. The shortest Rh–Rh distance is 3.25 Å.", "Formation energy: −0.493 eV per atom, from fcc Rh (space group Fm-3m) and orthorhombic S₈ (space group Fddd).", "Magnetism: no moments survive from a start with parallel spins.", "Band gap (PBE): 0.20 eV, direct, at Γ. The conduction bands are as low at a point near k = (0, 0.14, 0), to within 0.01 eV. Here k is in the reciprocal axes of the conventional cell."]}, "run_times": {"this_calculation": ["PBE single point, 5 runs (20 atoms): from 3 s (36 k-points, light settings) to 13 s (192 k-points) on 4 vCPUs (AMD EPYC), summing to 42 s.", "PBE relaxation (20 atoms, 72 k-points, 6 steps): 22 s on 16 vCPUs (AMD EPYC).", "PBE single point with band energies (20 atoms, 72 k-points, bands at 102 k-points): 14 s on 16 vCPUs (Intel Xeon).", "PBE single point with band energies (20 atoms, 72 k-points, bands at 11 k-points): 11 s on 4 vCPUs (AMD EPYC).", "Together these used 13 vCPU-minutes."]}}